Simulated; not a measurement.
{"formula": "Li2NbF6", "space_group": "P-31m", "property": "orbital make-up of the electronic states", "method": {"name": "r²SCAN, with Löwdin's projections of the states", "program": "our DFT code", "known_error": "In our tests on 61 crystals, our DFT code and VASP agreed within 0.05 eV on a centre and 1 point on a share nine times in ten, but another choice of orbitals often changes a share by 10 to 60% of itself, and typically moves a centre by 0.1 eV, or by 0.3 for an early metal's d and 0.7 for a metal's p."}, "notes": ["Our DFT code projects the states on free atoms' orbitals, made orthogonal by Löwdin's method, and our own script averages over energy, so counts and shares are approximate.", "A shell's centre is the mean energy of the middle 80% of its filled states, over all its element's atoms, and its marks are the means around their 10% and 90% points. Its count includes its share of the bonds, so a formally empty shell has one too.", "What a shell has below the lowest energy that is counted, as in the 2s bands of N, O and F, is left out, so its count can be short.", "Energies are from the valence-band top, and states are counted down to −12 eV. A shell may have gaps between its marks, so its centre is a mean and needn't be a level. Weight in a distant band can pull a mark far out, and the centre too.", "The shares of the highest filled and the lowest empty state are means over any states that are degenerate with them. Those within 0.3 eV can differ, since a flatter band nearby can outweigh that state.", "The rest of the states lies in shells that aren't named, such as most elements' outer s, or in no orbital, as between the atoms. Most metals' empty p shells aren't projected on, so their neighbours' counts and shares take in part of that weight.", "The remaining notes are on the crystal's structure and ground state.", "r²SCAN can choose the wrong magnetic order, or give one to a crystal that really has none."], "caution": "The crystal's structure or ground state is in some doubt; see the notes after the results.", "values": {"filled_shells": {"Nb 4d": {"electrons_per_atom": 2.5, "centre_eV": -5.63, "lower_mark_eV": -8.5, "upper_mark_eV": 0.0}, "F 2p": {"electrons_per_atom": 5.6, "centre_eV": -6.6, "lower_mark_eV": -8.2, "upper_mark_eV": -5.5}}, "shares_within_0.3_eV_of_the_valence_band_top_percent": {"Nb 4d": 77, "F 2p": 19, "the rest": 4}, "shares_within_0.3_eV_of_the_conduction_band_bottom_percent": {"Nb 4d": 78, "F 2p": 18, "the rest": 4}, "shares_of_the_highest_filled_state_percent": {"Nb 4d": 76, "F 2p": 20, "the rest": 4}, "shares_of_the_lowest_empty_state_percent": {"Nb 4d": 78, "F 2p": 17, "the rest": 6}}, "structure": {"cell": {"a": 4.914, "c": 4.628}, "sites": [["Li", "2c", "1/3", "2/3", 0], ["Nb", "1b", 0, 0, 0.5], ["F", "6k", 0.3251, 0, 0.2429]], "relaxed_in": "r²SCAN", "starting_structure": "a measured one from the Crystallography Open Database"}, "ground_state": {"method": "r²SCAN", "program": "our DFT code", "energy_above_hull_meV_per_atom": 2, "magnetic_order": "antiferromagnetic", "kind_of_order_is_decided_in_this_method": false}, "notes_on_the_results": {"notes": ["The remaining notes are on the crystal's structure and ground state.", "The magnetic order is undecided, since the lowest states are too close to rank with confidence.", "In its magnetic order, a distortion strains the crystal by up to 1.5% and shifts atoms by up to 0.02 Å, which is averaged out in the structure that is given.", "Without a U, the gap in r²SCAN of a compound with moments on an open d shell can be several times too narrow."]}, "run_times": {"this_property": ["Our DFT code, r²SCAN single point with density of states (36 atoms, 5×5×5 k-mesh, 9×9×9 k-mesh for the density of states, spin-polarised): 95 s on 16 vCPUs (AMD EPYC)."]}}